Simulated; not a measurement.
{"formula": "NiRuSbO6", "space_group": "P-31c", "property": "altermagnetism and spin splitting", "method": {"name": "r²SCAN+U (U = 2.4 eV on Ni)", "program": "dft", "known_error": "Its classing of a given order agreed with a second analysis for all 137 antiferromagnets in our tests, so it is as sure as the calculated order and structure."}, "notes": ["The values leave out spin–orbit coupling.", "The remaining notes are on the crystal's structure and ground state.", "The magnetic orders were compared without spin–orbit coupling, which is strong on Ru, and can change which is lowest.", "r²SCAN+U can choose the wrong magnetic order, or give one to a crystal that really has none."], "caution": "The crystal's structure or ground state is in some doubt; see the notes after the results.", "structure": {"cell": {"a": 5.118, "c": 8.76}, "sites": [["Ni", "2b", 0, 0, 0], ["Ru", "2c", "1/3", "2/3", 0.25], ["Sb", "2d", "2/3", "1/3", 0.25], ["O", "12i", 0.0057, 0.3515, 0.1302]], "relaxed_in": "r²SCAN+U (U = 2.4 eV on Ni)", "starting_structure": "a calculated one from the Alexandria database"}, "values": {"is_altermagnet": false, "largest_spin_moment_within_a_sphere_μB": 1.73, "best_other_order_less_best_altermagnet_meV_per_magnetic_atom": -26}, "ground_state": {"method": "r²SCAN+U", "program": "dft", "energy_above_hull_meV_per_atom": 93, "magnetic_order": "antiferromagnetic"}, "notes_on_the_results": {"notes": ["In the calculated order, spins are opposed in 2/3 of the Ni–Ru pairs at 3.68 Å and in none of the Ni–Ni pairs at 4.38 Å. The real crystal's pattern can be another.", "It isn't an altermagnet, since a translation takes one spin's atoms to the other's, which makes the two spins' bands the same at every k-point. Of the orders that were searched, the best altermagnet lies 26 meV per Ni or Ru atom higher. That compares the best order of each sort on the structure and k-points of the search's rougher runs, and so leaves out what each gains by relaxing.", "The remaining notes are on the crystal's structure and ground state.", "The crystal has moments on Ru, which has no U, and in our tests on such compounds the gap in r²SCAN+U was typically a third of HSE06's."]}}